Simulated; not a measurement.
{"film": "amorphous Ga–Zn oxide (Ga:Zn = 2:1)", "defect": "an oxygen vacancy", "method": "Plane-wave PAW DFT in VASP 6.6.1, with the potentials In_d, Ga_d_GW, Zn, O and H, at 450 eV, in a periodic amorphous cell of about 72 metal atoms, made self-consistent at the one k-point (¼, ¼, ¼). Each run begins with a rough one in PBEsol, which in a charged cell gives a BRMIX warning, as it starts from neutral atoms. Every run is a single point at a structure that r²SCAN relaxed in our DFT code, in a cell that a learned potential had quenched. A defect's structure is a minimum from a search about one site. It needn't be the lowest there, nor its charge the stable one. The cell has one defect for about 100 O, and a uniform background cancels any charge. Its O are matched to the perfect film's by the least movement, which also names any vacant site, and a distance from the defect is from the nearest of that site and its H. The O K edge is the absorption of X-rays by one O's 1s electron, in the dipole approximation, as the mean of three polarisations. The cell is made self-consistent, without spin, with a whole 1s electron or half of one taken from that O and from the cell, in the meta-GGA r²SCAN or LAK. With that density held, the empty levels are found at four special k-points. A line's energy is its level, plus the cost in total energy of the whole hole in the same functional, plus one constant for each method, which puts crystalline ZnO's highest peak at 537.6 eV, the median of seven published spectra, which span 1.1 eV. Lines are Gaussians, 1 eV wide at half height, and there are no vibrations or excitations of a second electron. Everything is for 528 to 548 eV. The edge is where the cross-section first reaches 0.25 Mb, the mean energy is weighted by it, and a peak is a maximum that stands out by 3% of the highest. An initial-state shift is the depth of r²SCAN's 1s level with no hole, less the mean in the perfect cell. For that, the levels of the half of the atoms that lie furthest from the defect are aligned with the perfect cell's. The O is the hydroxyl's, or at a vacancy the one within 4 Å whose level the vacancy changes most, up or down. It's compared with the O at the same site of the perfect film. A film's spectrum would be the mean over all its O. The initial-state shifts aren't corrected for the charged defect's periodic images or background. In, Ga and Zn count as bonded to O within 2.65, 2.35 and 2.5 Å, and to H within 2.45, 2.2 and 2.25, and H to O within 1.3.", "film's_making": "The film is modelled by 8 cubic, periodic and stoichiometric cells of 168 atoms, with no surface and no hydrogen of their own. A learned potential cooled each from a melt, at 10 K/ps from 1,900 to 700 K, at no pressure. r²SCAN relaxed the cells to zero pressure, though a cube keeps a shear stress of about 1 GPa, and aged them: it put a vacancy (neutral, and +2) or a proton at each O, or a hydride beside each metal atom, relaxed, undid that and relaxed again, and kept any form that was over 0.04 eV lower with no O–O or metal–metal bond. A wider search can still find lower ones. A sputtered or ALD film isn't made so, and its structure may differ.", "known_errors": "At three sites in r²SCAN with a whole hole, a 3×3×3 mesh in place of the four k-points changed the cross-section by 1% on average, and moved the edge and peaks by at most 0.1 eV, though a faint peak can come or go. No larger cell was tried, and no second code has repeated a spectrum.", "lab_check": "Six measured peaks of crystalline β-Ga₂O₃, In₂O₃ and Mg(OH)₂ were compared with our nearest ones. On the scale that we had fixed beforehand, from the highest peaks of ZnO and MgO, r²SCAN's with a whole hole were 1.0 eV off on average, or 30% of the peaks' spacing, which misses our bar of 15%. That matched different peaks of MgO, so after seeing the spectra we set the scale here on ZnO alone. On it the miss is 0.5 eV (15%) with a whole hole in either functional, which is no fresh test. Half a hole does as well on the oxides, but gives no separate first peak in the hydroxide. The heights weren't checked, and we found no measured spectrum of a film like these or of a defect.", "series": "O K edges: oxygen vacancies in amorphous Ga–Zn oxide (Ga:Zn = 2:1)", "cell": {"name": "cell 4, site 160", "atoms_with_no_defect": "Ga48 Zn24 O96", "side_Å": 12.8, "film's_density_g/cm³": 5.08}, "charge": "+2", "metals_about_the_vacant_site_in_the_perfect_film": "Ga2Zn", "atoms_within_4_Å_of_the_defect_or_described_below,_by_their_numbers_in_this_cell,_xyz_in_Å": "the vacant site: 0.00 0.00 0.00; Zn 52: -2.16 -0.39 0.10; O 149: -0.61 0.51 -2.06; Ga 5: 0.37 1.98 -1.75; O 101: -1.84 -0.71 1.97; O 157: 0.37 -2.56 1.04; O 142: -0.18 2.80 -0.15; O 110: 2.83 -0.78 0.86; O 158: 2.17 1.49 -1.58; O 122: -2.73 1.33 -0.52; O 79: -2.35 -2.07 -0.75; Ga 38: 1.82 -1.91 1.90; Ga 15: 1.09 3.06 1.27; O 127: 0.68 2.08 2.75; Zn 53: -1.27 -2.56 2.06; Ga 23: -2.07 2.90 0.17; O 97: 1.12 -0.95 3.30; Ga 29: -0.25 -0.02 -3.74; Ga 33: -1.50 -2.69 -2.21; Ga 28: 0.79 -3.73 -0.26; Zn 64: 3.49 -1.65 -0.90", "O": "atom 157", "is": "the most changed O within 4 Å", "neighbours_(and_how_many_O_each_metal_has)": "Ga at 1.80 Å (4 O), Ga at 1.81 Å (4 O), Zn at 1.94 Å (4 O)", "from_the_defect_Å": 2.79, "in_the_perfect_film": "Ga at 1.79 Å (4 O), Ga at 1.83 Å (4 O), Zn at 1.96 Å (4 O)", "moved_from_there_Å": 0.15, "initial-state_shift_in_r²SCAN_eV": 0.15, "of_which_the_change_from_the_perfect_film_eV": 0.39, "absorption_in_the_perfect_film": {"cross-section_in_Mb_at_every_0.5_eV_from_528_eV": {"r²SCAN, whole hole": "0.00 0.00 0.00 0.00 0.00 0.00 0.00 0.02 0.06 0.15 0.27 0.44 0.72 0.89 0.89 0.93 1.13 1.34 1.31 1.11 0.87 0.71 0.57 0.52 0.52 0.48 0.45 0.50 0.53 0.53 0.53 0.47 0.37 0.31 0.28 0.26 0.27 0.32 0.36 0.37 0.36", "r²SCAN, half a hole": "0.00 0.00 0.00 0.00 0.00 0.00 0.01 0.03 0.08 0.13 0.20 0.34 0.52 0.64 0.71 0.74 0.94 1.23 1.43 1.46 1.33 1.07 0.83 0.75 0.71 0.63 0.63 0.67 0.66 0.69 0.71 0.60 0.49 0.40 0.33 0.31 0.35 0.39 0.42 0.42 0.39", "LAK, whole hole": "0.00 0.00 0.00 0.00 0.00 0.00 0.00 0.02 0.08 0.17 0.29 0.48 0.74 0.87 0.90 0.99 1.17 1.25 1.18 1.02 0.81 0.66 0.55 0.51 0.52 0.49 0.46 0.49 0.51 0.50 0.50 0.44 0.36 0.31 0.27 0.25 0.27 0.32 0.35 0.36 0.34"}, "peaks_in_eV_(and_Mb)": {"r²SCAN, whole hole": "536.7 (1.36), 542.8 (0.54)", "r²SCAN, half a hole": "537.3 (1.47), 542.8 (0.72)", "LAK, whole hole": "536.4 (1.25), 541.8 (0.51)"}, "edge_eV": {"r²SCAN, whole hole": 532.93, "r²SCAN, half a hole": 533.2, "LAK, whole hole": 532.86}, "mean_energy_eV": {"r²SCAN, whole hole": 538.89, "r²SCAN, half a hole": 539.45, "LAK, whole hole": 538.83}}, "absorption_with_the_defect": {"cross-section_in_Mb_at_every_0.5_eV_from_528_eV": {"r²SCAN, whole hole": "0.00 0.00 0.00 0.00 0.00 0.00 0.00 0.02 0.09 0.19 0.30 0.44 0.58 0.81 0.95 0.93 0.99 1.15 1.13 1.13 1.18 0.97 0.72 0.56 0.46 0.44 0.44 0.44 0.49 0.54 0.52 0.47 0.41 0.37 0.36 0.34 0.31 0.30 0.31 0.30 0.27", "r²SCAN, half a hole": "0.00 0.00 0.00 0.00 0.00 0.00 0.01 0.04 0.09 0.17 0.25 0.32 0.46 0.62 0.76 0.81 0.86 0.99 1.03 1.28 1.59 1.41 1.03 0.79 0.66 0.61 0.60 0.64 0.69 0.70 0.66 0.60 0.53 0.49 0.45 0.40 0.38 0.38 0.37 0.33 0.31", "LAK, whole hole": "0.00 0.00 0.00 0.00 0.00 0.00 0.00 0.03 0.10 0.19 0.32 0.47 0.65 0.89 0.95 0.89 0.95 1.05 1.04 1.09 1.14 0.93 0.68 0.53 0.44 0.43 0.44 0.45 0.49 0.51 0.48 0.43 0.39 0.36 0.35 0.33 0.30 0.30 0.31 0.29 0.25"}, "peaks_in_eV_(and_Mb)": {"r²SCAN, whole hole": "536.7 (1.17), 537.9 (1.19), 542.6 (0.54)", "r²SCAN, half a hole": "538.1 (1.59), 542.3 (0.71)", "LAK, whole hole": "534.8 (0.96), 537.8 (1.15), 542.4 (0.51)"}, "edge_eV": {"r²SCAN, whole hole": 532.78, "r²SCAN, half a hole": 533.0, "LAK, whole hole": 532.76}, "mean_energy_eV": {"r²SCAN, whole hole": 538.94, "r²SCAN, half a hole": 539.49, "LAK, whole hole": 538.86}}, "change_from_the_perfect_film_eV": {"edge": {"r²SCAN, whole hole": -0.14, "r²SCAN, half a hole": -0.2, "LAK, whole hole": -0.11}, "mean energy": {"r²SCAN, whole hole": 0.05, "r²SCAN, half a hole": 0.05, "LAK, whole hole": 0.03}}, "run_times": ["r²SCAN ground state, with core levels and field gradients, in VASP, 2 runs (167 to 168 atoms): 494 to 762 s each on 16 vCPUs (AMD EPYC, Intel Xeon).", "r²SCAN single point with a core hole, and its absorption at that density, in VASP, 2 runs (167 to 168 atoms): 1,492 to 1,893 s each on 16 vCPUs (AMD EPYC, Intel Xeon).", "r²SCAN single point with half a core hole, and its absorption at that density, in VASP, 2 runs (167 to 168 atoms): 1,707 to 3,841 s each on 16 vCPUs (AMD EPYC, Intel Xeon).", "LAK single point with a core hole, and its absorption at that density, in VASP, 2 runs (167 to 168 atoms): 2,426 to 2,453 s each on 16 vCPUs (AMD EPYC).", "LAK ground state, with core levels and field gradients, in VASP, 2 runs (167 to 168 atoms): 608 to 626 s each on 16 vCPUs (AMD EPYC)."]}